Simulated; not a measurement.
{"material": "amorphous Sb₄₉Ge₁₇Te₃₄", "family": "selector and phase-change alloys", "design": {"base": "Sb", "second": "Te", "second_percent": 34, "third": "Ge", "third_percent": 17, "fourth": null, "fourth_percent": 0}, "nominal_atomic_percent": {"Ge": 17.0, "Sb": 49.0, "Te": 34.0}, "method": "A learned potential (a NEP) cooled 6 melts of about 100 atoms (starting temperature 1200 K) at 0.7 to 2.1 K/ps, under 0.3 GPa, and another, PET-MAD, annealed them. r²SCAN+rVV10 then relaxed each glass's atoms and volume at 0 K. The melts were cooled under a load, which was chosen to bring six trial glasses near their measured densities. So fast a quench leaves more disorder than a real glass has, and the composition may really crystallise or unmix. The cells were relaxed in r²SCAN+rVV10 at one k-point, without spin, first by VASP and then more tightly by our DFT code, which moved a cell's atoms by up to 0.12 Å. The density, the neighbours, the spectrum and HSE06's levels are our DFT code's, of the cells as it left them. The moduli, the formation energy and any dielectric constant are VASP's, of the cells as VASP had left them. A cell counts as relaxed if no force is over 0.15 eV/Å. A learned potential proposes how the ions follow a strain or a field, and directions in which it slides are pinned. That can leave one cell's modulus a fifth too high. The moduli are Voigt's averages, an upper bound. Neighbours are counted within 0.4 Å of the sum of their covalent radii but not across four-membered rings, and their means are over the atoms. The mean bond length averages each kind of bond's median. The formation energy is from the elements' crystals and molecules, whose runs had their own cutoff and k-meshes, with no correction. The electrons' responses are plain r²SCAN's. The spectrum is our DFT code's, of independent electrons on a 2×2×2 mesh, with the empty bands raised by HSE06's shift. Tauc's line is fitted where α is 100,000 to 400,000 per cm. The index is at 1550 nm, from that spectrum alone. The index leaves out the defects' absorption, below the Tauc gap or under 0.25 eV in r²SCAN. A nearly gapless cell's index can be a fifth from the others'. In plain r²SCAN the mean gap of the cells is 0.36 eV at Γ, but 0.13 eV on the spectrum's mesh, so a gap at Γ can overstate a cell's band gap.", "check_against_measurements": {"summary": "Against measurements on chalcogenide films and glasses, this method's mean error, and its root-mean-square error in a change, were: density 3% low and 4% (32 cases, and 1 with no value); Young's modulus 14% low and 20% (32 cases); index 7% high and 11% (18 cases); dielectric constant κ 4% high and 24% (8 cases, and 2 with no value); Tauc gap 22% low and 29% (27 cases). Over amorphous materials of all sorts, they were 1% high and 2% for 50 bond lengths, and 1% high and 13% for 53 coordination numbers. Between like materials the Tauc gap did no better than predicting no change. There were too few cases to judge dielectric constant κ. No formation energy or thermal conductivity was compared. The check didn't have our DFT code's relaxation, spectra and levels, so the errors with those are untested.", "properties": {"density": {"bar": "met", "least_change_taken_as_resolved": "10%"}, "Young's modulus": {"bar": "missed, with an error in a change of 20%, against a bar of 13% and 44% for predicting no change", "least_change_taken_as_resolved": "22%"}, "refractive index": {"bar": "missed, with an error in a change of 11%, against a bar of 3.5% and 22% for predicting no change", "least_change_taken_as_resolved": "13%"}, "mean bond length": {"bar": "missed, with an error in a change of 2.7% among films, against a bar of 2% and 22% for predicting no change", "least_change_taken_as_resolved": "4%"}, "mean coordination number": {"bar": "missed, with an error in a change of 13% (15% among films), against a bar of 10% and 69% for predicting no change", "least_change_taken_as_resolved": "17%"}}, "failed": {"Tauc gap, between like materials": "an error in a change of 29%, against a bar of 9% and 24% for predicting no change"}}, "caution": "Some of these results are doubtful; see the notes after them.", "density_g_per_cm3": {"mean": 5.932, "standard_error": 0.032, "cells": 5}, "youngs_modulus_gpa": null, "refractive_index": {"mean": 5.57, "standard_error": 0.088, "cells": 5}, "tauc_gap_ev": {"mean": 0.316, "standard_error": 0.031, "cells": 5}, "mean_coordination": {"mean": 2.972, "standard_error": 0.026, "cells": 5}, "mean_bond_length_angstrom": {"mean": 2.806, "standard_error": 0.002, "cells": 5}, "formation_energy_ev_per_atom": {"mean": 0.074, "standard_error": 0.001, "cells": 5}, "reuss_lower_bound_on_youngs_modulus_gpa": null, "neighbours": {"Ge": {"Ge": {"number": 0.753, "median_distance_angstrom": 2.479}, "Sb": {"number": 1.482, "median_distance_angstrom": 2.687}, "Te": {"number": 1.541, "median_distance_angstrom": 2.674}}, "Sb": {"Ge": {"number": 0.516, "median_distance_angstrom": 2.687}, "Sb": {"number": 1.713, "median_distance_angstrom": 2.919}, "Te": {"number": 0.984, "median_distance_angstrom": 2.886}}, "Te": {"Ge": {"number": 0.775, "median_distance_angstrom": 2.674}, "Sb": {"number": 1.42, "median_distance_angstrom": 2.886}, "Te": {"number": 0.024, "median_distance_angstrom": 2.836}}}, "spectrum": {"note": "Near and below the gap it includes the defect states that so fast a quench leaves. There one cell's transition can dominate, and so coarse a mesh can exaggerate it. Points that those lowest transitions dominate are left out.", "photon_energy_ev": [0.8, 1.3, 1.8, 2.3, 2.8, 3.3], "epsilon_2": [14.563, 20.962, 24.009, 24.438, 21.724, 18.632]}, "each_cells_hse06_gap_between_levels_at_gamma_ev": [0.454, 0.556, 0.387, 0.544, 0.598], "hse06_shift_of_the_spectrum_ev": 0.205, "each_cells_refractive_index": [5.59, 5.254, 5.634, 5.807, 5.559], "notes_on_the_results": {"why_null": "Values of youngs_modulus_gpa and reuss_lower_bound_on_youngs_modulus_gpa that aren't known to be sound are left out.", "remarks": ["4 of the 6 melts showed Bragg peaks at first, and ended amorphous only when cooled again, faster.", "1 of the 6 melts ended with crystallites or stacked layers, and is left out.", "Cell 1 gave no response to a field. As VASP had left it, its gap in r²SCAN is under 0.25 eV, which is too narrow for a finite field.", "Cell 2 gave no response to a field. The electrons didn't reach self-consistency.", "Cell 3 gave no response to a field. As VASP had left it, its gap in r²SCAN is under 0.25 eV, which is too narrow for a finite field.", "HSE06's highest filled and lowest empty levels at Γ may be a defect's.", "HSE06's shift is how much further apart it puts the six levels on each side of the gap, on average, than r²SCAN does.", "Tauc's line is fitted to the cells' mean r²SCAN spectrum of independent electrons, raised by HSE06's shift, where α is 100,000 to 400,000 cm⁻¹.", "The cells that have a spectrum have a mean density of 5.932 g/cm³.", "These cells' mean spectrum absorbs at the index's wavelength (α is about 100,000 cm⁻¹), so that figure is the real part."]}, "run_times": ["melt and quench on a learned NEP in LAMMPS, and an anneal on PET-MAD-S 1.6, 6 runs (98 to 102 atoms): 946 to 1,242 s each on 4 vCPUs (AMD EPYC, Intel Xeon).", "r²SCAN+rVV10 relaxation in our DFT code, 5 runs (98 to 102 atoms): 65 to 108 s each on 8 vCPUs (AMD EPYC).", "r²SCAN optical spectrum and HSE06 levels in our DFT code, 5 runs (98 to 102 atoms): 144 to 219 s each on 16 vCPUs (AMD EPYC, Intel Xeon)."]}